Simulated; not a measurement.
{"material": "amorphous In₆₆Mg₂₉Ge₅ oxide", "nominal_atomic_percent": {"Ge": 2.1, "In": 27.73, "Mg": 12.18, "O": 57.98}, "how_its_cells_were_made": "The learned potential PET-MAD-S 1.6 cooled 6 melts of about 101 atoms (starting temperature 3200 to 3600 K) at 71 to 240 K/ps, with its pressure corrected to DFT's, to 45% of their starting temperature, and then to 300 K in a few ps. VASP, in r²SCAN+rVV10 without spin, then relaxed each glass's atoms and volume at 0 K. Springs kept the hot anions from pairing. So fast a quench leaves more disorder than a real glass has, and the composition may really crystallise or unmix.", "cell": "Number 4 of 6. One cell's values scatter about the glass's.", "atoms_in_the_cell": {"Ge": 2, "In": 28, "Mg": 12, "O": 58}, "structure": {"method": "A learned potential's quench, last relaxed in r²SCAN+rVV10 by our DFT code.", "cubic_cell_side_angstrom": 10.876, "positions_angstrom": {"Ge": [[6.33, 0.47, 1.72], [10.68, 9.23, 10.61]], "In": [[10.78, 8.95, 3.16], [6.52, 4.14, 2.63], [2.89, 9.25, 4.58], [7.75, 8.71, 0.84], [4.78, 0.24, 9.5], [1.46, 0.76, 1.12], [8.39, 0.22, 8.92], [5.64, 7.18, 4.11], [0.01, 8.94, 7.56], [9.19, 1.37, 3.29], [10.1, 2.99, 0.05], [3.75, 1.39, 3.74], [1.07, 1.18, 8.34], [0.9, 3.6, 2.82], [3.88, 6.0, 1.08], [5.58, 7.36, 9.19], [4.18, 9.34, 1.41], [1.34, 3.74, 5.92], [5.58, 9.89, 6.71], [6.43, 3.21, 10.35], [0.49, 6.19, 0.53], [3.22, 4.22, 9.13], [0.33, 5.86, 8.23], [8.85, 3.37, 8.11], [9.08, 4.11, 5.02], [6.01, 5.03, 7.11], [6.45, 2.09, 5.37], [8.68, 6.7, 3.22]], "Mg": [[2.87, 9.39, 8.04], [4.16, 4.37, 4.61], [3.69, 1.9, 6.9], [8.11, 5.61, 10.18], [8.17, 7.93, 6.52], [2.6, 6.45, 3.72], [9.52, 0.21, 6.15], [7.71, 9.65, 4.07], [1.0, 0.83, 4.82], [0.08, 6.71, 5.4], [3.91, 2.36, 0.64], [3.15, 6.83, 6.87]], "O": [[3.1, 0.43, 8.15], [4.86, 0.71, 5.67], [7.92, 0.59, 5.06], [1.63, 5.38, 9.8], [0.69, 10.73, 6.55], [7.98, 2.99, 3.59], [4.13, 6.26, 5.24], [4.66, 2.32, 9.57], [7.89, 10.83, 2.31], [4.82, 3.52, 6.38], [4.44, 7.72, 0.15], [9.76, 1.46, 7.79], [2.02, 6.41, 1.84], [9.77, 4.7, 9.57], [9.71, 7.72, 1.7], [3.92, 8.16, 3.12], [3.72, 8.84, 6.33], [7.33, 7.34, 10.29], [7.59, 3.53, 6.39], [2.47, 2.0, 5.32], [7.41, 4.55, 0.82], [4.78, 9.18, 8.64], [10.58, 1.81, 1.81], [1.29, 7.9, 4.34], [9.23, 8.24, 4.58], [10.31, 10.71, 4.13], [10.28, 4.23, 6.81], [7.24, 5.59, 4.23], [7.08, 4.49, 8.87], [10.22, 5.52, 4.04], [5.21, 2.88, 3.79], [2.24, 4.51, 4.08], [0.95, 1.95, 10.29], [4.88, 5.49, 2.82], [6.59, 8.71, 5.36], [4.29, 5.85, 8.3], [5.9, 2.09, 1.24], [6.11, 10.21, 0.35], [9.95, 7.11, 7.05], [0.69, 9.66, 1.22], [1.55, 5.74, 6.45], [8.88, 9.65, 7.4], [3.44, 0.18, 0.41], [7.04, 8.12, 2.7], [6.48, 0.39, 8.15], [2.57, 2.33, 2.09], [10.76, 2.62, 4.52], [8.32, 2.13, 10.02], [6.73, 6.92, 7.42], [0.6, 10.1, 9.3], [1.74, 7.86, 7.93], [9.05, 9.95, 10.61], [10.6, 4.5, 1.39], [2.15, 3.02, 7.79], [4.23, 4.26, 0.13], [2.2, 10.78, 3.44], [10.62, 7.58, 10.04], [5.09, 10.79, 2.83]]}}, "density": {"method": "The volume that VASP's r²SCAN+rVV10 gave after the learned potential's quench.", "known_error": "It was 4% from the measured density (root mean square) in 45 oxide glasses and dense films.", "g_per_cm3": 5.91}, "thermal_conductivity": {"method": "Calculated by the harmonic theory of Allen and Feldman, in r²SCAN+rVV10 without spin, by our plane-wave PAW DFT code. That relaxed the cell's atoms again at its volume, to 0.003 eV/Å, and found its force constants by perturbation theory, at 500 eV and Γ. They were interpolated to 4×4×4 wavevectors, with the long-ranged forces of the Born charges. A mode's diffusivity sums its couplings to the others by the heat flux, and we gave that sum's delta function a Gaussian's standard deviation of 1.1 meV, which is four spacings of the lower half of the modes. The modes have Bose–Einstein statistics, and the structure is frozen at every temperature. Anharmonicity, the long free paths of sound waves, any electrons' heat and a film's interfaces are left out.", "known_error": "It usually reads low, and it failed its check on films. For about 55 bulk oxide glasses at room temperature, it gave a median 0.8 of the measured value, and 0.65 to 1.1 for eight in ten. About a quarter of those were measured as diffusivities, which we multiplied by our own heat capacities. For 19 oxide and nitride films the median was 0.8 too, but that range was 0.5 to 1.6, and it predicted the changes between one laboratory's films no better than assuming none. In–Zn and In–Ga–Zn oxides read 0.45 to 0.75, and no oxide of Hf or Zr could be checked. Other temperatures are nearly unchecked, and the cold values can be much lower still, as Si₃N₄'s was at 100 K.", "at_300_k_w_per_m_k": 0.768, "along_x_y_and_z_at_300_k_w_per_m_k": [0.74, 0.792, 0.773], "by_temperature_w_per_m_k": {"100 K": 0.413, "150 K": 0.554, "200 K": 0.654, "250 K": 0.722, "300 K": 0.768, "400 K": 0.825, "500 K": 0.855, "600 K": 0.872}}, "dielectric_response": {"method": "Perturbation theory in r²SCAN+rVV10 by our DFT code, on a shifted 2×2×2 mesh, with the ions' part from the harmonic modes at Γ. One soft mode can dominate that part in a cell.", "known_error": "These weren't themselves checked against measurements. In 356 oxide cells both constants were a median 2% above those of a method in VASP, whose static constant erred by about 25% against measured oxides. That one was 1.6 to 1.8 times too high for five of nine films with much La or Zr, and only 0.4 to 0.6 of the four highest measured constants, those of Nb₂O₅, SrTa₂O₆, LaLuO₃ and a bismuth borate.", "electronic_dielectric_constant": 4.06, "static_dielectric_constant": 13.2, "mean_born_charges_e": {"Ge": 3.25, "In": 3.18, "Mg": 2.05, "O": -2.07}}, "notes_on_the_results": {"remarks": ["1 of the 6 melts showed Bragg peaks at first, and ended amorphous only when cooled again, faster."]}, "run_times": ["r²SCAN+rVV10 relaxation, perturbation theory with a field and Allen–Feldman sums in our DFT code (100 atoms): 634 s on 16 vCPUs (AMD EPYC)."]}